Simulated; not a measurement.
{"formula": "Sr2Ti3O8", "space_group": "C2/m", "property": "elastic stiffness", "method": {"name": "r²SCAN, from the stresses under small strains with the atoms relaxed, at 0 K", "program": "dft", "known_error": "In our tests of r²SCAN on semiconductors and insulators without moments, the bulk modulus was typically 6% from the measured one (167 crystals), and the shear modulus 4%, mostly too high (57)."}, "notes": ["The remaining notes are on the crystal's structure and ground state.", "In a wide-gap oxide of Ti, V, Nb, Ta, Mo or W, the gap in r²SCAN is typically 0 to 15% below the measured edge of absorption, by our tests."], "caution": "Some of these results are doubtful; see the notes after them.", "structure": {"cell": {"a": 11.724, "b": 6.137, "c": 5.12, "beta": 110.07}, "sites": [["Sr", "4i", 0.2758, 0, 0.832], ["Ti", "2a", 0, 0, 0], ["Ti", "4h", 0, 0.2652, 0.5], ["O", "4i", 0.0947, 0, 0.3994], ["O", "4i", 0.3988, 0, 0.5316], ["O", "8j", 0.0961, 0.2176, 0.8861]], "relaxed_in": "r²SCAN", "starting_structure": "a calculated one, made by putting other elements into a structure from the Materials Project or the Crystallography Open Database and relaxing it with the learned potential PET-OMat"}, "values": {"bulk_modulus_GPa": null, "shear_modulus_GPa": null, "young_modulus_GPa": null, "poisson_ratio": null, "elastically_stable": null, "elastic_constants_GPa": null, "density_g_per_cm3": 4.29}, "ground_state": {"method": "r²SCAN", "program": "dft", "energy_above_hull_meV_per_atom": 46, "magnetic_order": "none"}, "notes_on_the_results": {"notes": ["Two cells with opposite strains lie on average 0.06 meV per atom lower than they would if their stress were linear in the strain, so the stresses give no reliable elastic constants. That happens where the structure is a shallow saddle at 0 K, so that a small strain of either sign tips its atoms off their places.", "A linear fit to the stresses all the same gives, in GPa, C₁₁ = 194, C₁₂ = 62.8, C₁₃ = 93.6, C₂₂ = 187, C₂₃ = 117, C₃₃ = 229, C₄₄ = 32.2, C₅₅ = 71.7, C₆₆ = 18.6, C₁₅ = 0.8, C₂₅ = 6.1, C₃₅ = −15.2, C₄₆ = −11.6 (atoms relaxed under strains of about 1%, x along a and y in the plane of a and b). Hill's mean of those gives a bulk modulus of 126 GPa and a shear modulus of 38.9 GPa. These numbers may be far off, and don't count as results."]}, "run_times": {"this_property": ["r²SCAN relaxation in a fixed cell for the elastic constants, 4 runs (13 atoms, 120 k-points): from 11 s (2 steps) to 56 s (5 steps) on 4 vCPUs, summing to 1.8 min.", "r²SCAN relaxation in a fixed cell for the elastic constants, 5 runs (13 atoms, 120 k-points): from 14 s (5 steps) to 46 s (7 steps) on 16 vCPUs, summing to 1.8 min.", "Together these used 37 vCPU-minutes."]}}